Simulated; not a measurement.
{"formula": "Pd3InBi2", "space_group": "Cmcm", "property": "plasma frequency and Fermi velocity", "method": {"name": "r²SCAN", "program": "The DFT code and BoltzTraP2 26.3.1", "known_error": "In our tests on 28 metals, its plasma frequencies missed the measured ones by 13% in the median and were mostly too high, most of all in the magnets Fe and FeSn, at 1.7 and 2.6 times the measured."}, "notes": ["BoltzTraP2 interpolated the bands from 6544 irreducible k-points. The sums over the Fermi surface are at 300 K, without spin–orbit coupling. The plasma frequency is Drude's, unscreened. All electrons are taken to have one mean free path λ, which isn't calculated. Correlations that make electrons heavier are left out."], "structure": {"cell": {"a": 12.686, "b": 7.251, "c": 5.666}, "sites": [["Pd", "4a", 0, 0, 0], ["Pd", "8e", 0.3394, 0, 0], ["In", "4c", 0, 0.3365, 0.25], ["Bi", "8g", 0.1656, 0.8336, 0.25]], "relaxed_in": "r²SCAN", "starting_structure": "a calculated one from the Alexandria database"}, "values": {"plasma_frequency_eV": 4.58, "rms_fermi_velocity_1e5_m_per_s": 6.02, "resistivity_times_mean_free_path_1e-16_ohm_m2": 16.0, "lowest_plasma_frequency_eV": 4.46, "highest_plasma_frequency_eV": 4.74, "resistivity_times_mean_free_path_along_best_axis_1e-16_ohm_m2": 15.7, "resistivity_times_mean_free_path_along_worst_axis_1e-16_ohm_m2": 16.4}, "ground_state": {"method": "r²SCAN", "program": "dft", "energy_above_hull_meV_per_atom": 36, "magnetic_order": "none"}, "notes_on_the_results": {"notes": ["The plasma frequency is 4.74 eV along a, 4.52 along c and 4.46 along b, with a root mean square of 4.58. On their own k-mesh, these sums have 0.48 states per eV and atom at the Fermi level.", "The resistivity times λ is 15.7 × 10⁻¹⁶ Ω m² along c, 16.0 along a and 16.4 along b, with a harmonic mean of 16.0."]}, "run_times": {"this_property": ["r²SCAN single point with band energies, 19 runs (12 atoms, 160 k-points): from 20 s (bands at 60 k-points) to 2.5 min (bands at 935 k-points) on 16 vCPUs, summing to 17 min.", "BoltzTraP2, band interpolation and Boltzmann transport, 5 runs (12 atoms, 6 bands): from 5 s (60 irreducible k-points) to 38 s (2,392 irreducible k-points) on 4 vCPUs (AMD EPYC), summing to 66 s.", "BoltzTraP2, band interpolation and Boltzmann transport (12 atoms, 6 bands, 6,544 irreducible k-points): 2.7 min on 32 vCPUs (Intel Xeon).", "Together these used 6.0 vCPU-hours."]}}